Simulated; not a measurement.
{"formula": "FeOTe", "space_group": "Cmmm", "property": "magnetocrystalline anisotropy and orbital moments", "method": {"name": "r²SCAN with spin–orbit coupling, by second variation with a local stand-in for r²SCAN's exchange–correlation kernel in the spins' response", "program": "dft", "known_error": "On 20 ferromagnetic metals in our tests, given their measured structures and orders, it had the measured easy direction for 15 and the anisotropy constant within a factor of two for 10, but another order can reverse its sign."}, "notes": ["The finest k-mesh has 1,792 points, with 118 empty bands and a smearing of 0.1 eV.", "In the calculated order, spins are opposed in half of the Fe–Fe pairs at 2.96 Å and in all at 3.87 Å. The real crystal's pattern can be another.", "The remaining notes are on the crystal's structure and ground state.", "Without a U, r²SCAN can turn an insulating oxide or halide with moments into a metal.", "r²SCAN can give a metal moments that are too large, or that the real one lacks, and can choose the wrong order."], "caution": "The crystal's structure or ground state is in some doubt; see the notes after the results.", "values": {"anisotropy_constant_MJ_per_m3": null}, "structure": {"cell": {"a": 3.868, "b": 4.494, "c": 5.869}, "sites": [["Fe", "2a", 0, 0, 0], ["O", "2b", 0.5, 0, 0], ["Te", "2d", 0, 0, 0.5]], "relaxed_in": "r²SCAN", "starting_structure": "a calculated one from the Alexandria database"}, "ground_state": {"method": "r²SCAN", "program": "dft", "energy_above_hull_meV_per_atom": 214, "magnetic_order": "antiferromagnetic"}, "notes_on_the_results": {"notes": ["None of the figures below is given as a value, since it is an oxide or a halide that comes out as a metal, which is often false and then spoils the anisotropy.", "Spin–orbit coupling is added to the collinear state by second variation. In r²SCAN the spin moments within atomic spheres are Fe ±3.38 μB.", "The easiest direction comes out as [1 −0.17 0]. Spins along [0.22 1 0] cost 0.63 meV per magnetic atom more, and along c, the hardest, 1.04. The barrier between the first two is K = 1.99 MJ/m³, to within about 0.02 from the k-points and their smearing. The order has less symmetry than the crystal, and these directions are for one of its domains.", "Orbital moments within atomic spheres, in second variation, with the spins along [1 −0.17 0] and then along [0.22 1 0], and positive where parallel to the atom's spin: Fe 0.061 and 0.035 μB.", "The remaining notes are on the crystal's structure and ground state.", "The crystal's relaxation began in space group Pmmn with 6 atoms in the primitive cell, and ended within 0.03 Å of the higher symmetry of space group Cmmm.", "Another structure of this formula, one from Alexandria in space group Amm2, lies 49 meV per atom below the crystal."]}, "run_times": {"this_property": ["r²SCAN single point with force-theorem magnetic anisotropy, 2 runs (12 atoms, 224 k-points, spin-polarised): 2.5 min and 7.2 min (1,792-point k-mesh for the non-self-consistent bands) on 16 vCPUs (Intel Xeon).", "pymatgen, Ewald sums of magnetic dipoles: 1 s on 4 vCPUs (AMD EPYC).", "Together these used 2.6 vCPU-hours."]}}